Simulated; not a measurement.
{"formula": "KNiAsO4·H2O", "space_group": "Pmn2_1", "property": "altermagnetism and spin splitting", "method": {"name": "r²SCAN+U (U = 2.4 eV on Ni)", "program": "dft", "known_error": "Its classing of a given order agreed with a second analysis for all 137 antiferromagnets in our tests, and r²SCAN overstated the largest splitting by 40% in the one metal that we set against photoemission (Yang et al., arXiv:2405.12575)."}, "notes": ["These values belong to the calculated collinear order, which may well not be the real one, and another order would have others.", "In the calculated order, spins are opposed in all of the Ni–Ni pairs at 3.72 Å and in none at 4.84 Å. The real crystal's pattern can be another.", "The remaining notes are on the crystal's structure and ground state.", "In our tests on oxides of divalent Mn or Ni, the gap in r²SCAN with a U was mostly too narrow, by up to 1.8 eV.", "r²SCAN+U can choose the wrong magnetic order, or give one to a crystal that really has none."], "caution": "Some of these results are doubtful; see the notes after them.", "structure": {"cell": {"a": 5.641, "b": 8.417, "c": 4.838}, "sites": [["K", "2a", 0, 0.0471, 0], ["Ni", "2a", 0, 0.4864, 0.1337], ["H", "4b", 0.1381, 0.3103, 0.5373], ["As", "2a", 0, 0.7126, 0.5623], ["O", "2a", 0, 0.2956, 0.4178], ["O", "2a", 0, 0.6882, 0.9071], ["O", "2a", 0, 0.9068, 0.4947], ["O", "4b", 0.2344, 0.6171, 0.4061]], "relaxed_in": "r²SCAN+U (U = 2.4 eV on Ni)", "starting_structure": "a calculated one from the Open Quantum Materials Database"}, "values": {"is_altermagnet": true, "largest_spin_moment_within_a_sphere_μB": 1.71, "wave_type": "d", "mean_splitting_in_the_top_1_eV_of_filled_states_eV": 0.006, "mean_splitting_in_the_bottom_1_eV_of_empty_states_eV": 0.01, "largest_splitting_in_those_filled_states_eV": 0.055, "is_clearly_below_other_sorts_of_order": false, "best_other_order_less_best_altermagnet_meV_per_magnetic_atom": 0.0}, "ground_state": {"method": "r²SCAN+U", "program": "dft", "energy_above_hull_meV_per_atom": 3, "magnetic_order": "antiferromagnetic"}, "notes_on_the_results": {"notes": ["It is an altermagnet, of d-wave type. No translation or inversion takes one spin's atoms to the other's, but a twofold screw rotation does. So the two spins' bands are split, with a sign that changes across two surfaces through Γ. Of the orders that were searched, the best that isn't an altermagnet lies within 0.5 meV per Ni of it, which is too close to rank. That compares the best order of each sort on the structure and k-points of the search's rougher runs, and so leaves out what each gains by relaxing. The two oppose about the same shares of the near pairs of spins, so a list of orders by those shares may show them as one. An order that alternates from cell to cell is no altermagnet. For each of the 7 distinct ways to double the cell, the one that is most like this order was also run, with no atom moved from this order's own relaxed structure. The lowest of those, which alternates across the (010) planes, lies within 0.5 meV per Ni of it, which is too close to rank. The energy that is given for the best other order counts the lowest of the doubled cells too.", "The splittings leave out spin–orbit coupling, and are between each band and the same band of the other spin at its k-point. A mean splitting is over a mesh of 1,009 k-points that is skewed to keep off the planes where symmetry allows no splitting. The largest splitting found in the top 1 eV of the filled states is 0.055 eV, between −1.00 and −0.94 eV from the valence top, at a point near k = (0.29, 0.24, 0.34). Bands are paired in order of energy, which understates a splitting where they cross. Here k is in the reciprocal axes of the conventional cell."]}, "run_times": {"this_property": ["r²SCAN+U single point with band energies (20 atoms, 180 k-points, bands at 504 k-points, spin-polarised): 74 s on 16 vCPUs (AMD EPYC).", "r²SCAN+U single point, 8 runs (spin-polarised): from 21 s (20 atoms, 96 k-points) to 54 s (40 atoms, 48 k-points) on 16 vCPUs (Intel Xeon), summing to 5.2 min.", "Together these used 1.7 vCPU-hours."]}}